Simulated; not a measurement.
{"formula": "Ag5ClF4", "space_group": "I4/m", "property": "electric field gradients and quadrupole couplings", "method": {"name": "r²SCAN", "program": "dft", "known_error": "In our tests on 74 crystals, 83 quadrupole couplings of various elements lay typically 10% from the measured ones, and within 25% four times in five, though small ones can be far off."}, "notes": ["The gradients are for atoms at rest. Vzz is the tensor's principal value of largest size. A coupling is the size of eQVzz/h, for the isotope's tabulated quadrupole moment Q (Stone, IAEA, INDC(NDS)-0833, 2021). A site's number counts its element's sites in the structure's order.", "The remaining notes are on the crystal's structure and ground state.", "r²SCAN puts Cu's and Ag's filled d levels too high, so such a compound's gap is typically 1 to 2 eV too narrow, and can close."], "structure": {"cell": {"a": 7.919, "c": 5.074}, "sites": [["Ag", "2a", 0, 0, 0], ["Ag", "8h", 0.1745, 0.3914, 0], ["Cl", "2b", 0, 0, 0.5], ["F", "8h", 0.1102, 0.6991, 0]], "relaxed_in": "r²SCAN", "starting_structure": "a calculated one from the Alexandria database"}, "values": {"sites": {"Ag1": {"Vzz_1e21_V_per_m2": -3.59, "asymmetry": 0.0}, "Ag2": {"Vzz_1e21_V_per_m2": 2.23, "asymmetry": 0.44}, "Cl": {"Vzz_1e21_V_per_m2": 3.65, "asymmetry": 0.0, "Vzz_axis": "along c (towards a neighbouring Ag)", "isotope": "35Cl", "quadrupole_coupling_size_MHz": 7.2, "highest_NQR_line_MHz": 3.6}, "F": {"Vzz_1e21_V_per_m2": 2.46, "asymmetry": 0.01}}}, "ground_state": {"method": "r²SCAN", "program": "dft", "energy_above_hull_meV_per_atom": 7, "magnetic_order": "none"}, "notes_on_the_results": {"notes": ["By Löwdin's projections, Cl's p orbital along the axis of Vzz holds 1.81 electrons, and the two across it 1.86 each on average. These counts move charge from anions to cations, so they compare only between sites with like neighbours, and to about 0.03 electron. In our tests an imbalance of under 0.2 electron followed the gradient poorly."]}, "run_times": {"this_property": ["r²SCAN single point with electric field gradients (10 atoms, 256 k-points): 19 s on 4 vCPUs (Intel Xeon).", "r²SCAN single point (10 atoms, 256 k-points): 23 s on 4 vCPUs (Intel Xeon).", "Together these used 2.8 vCPU-minutes."]}}